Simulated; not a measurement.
{"formula": "AgTa2F12", "space_group": "P-1", "property": "electric field gradients and quadrupole couplings", "method": {"name": "r²SCAN+rVV10", "program": "dft", "known_error": "In our tests on 74 crystals, none a known magnet or with a U, 83 quadrupole couplings lay typically 10% from the measured ones, but small ones can be far off, and in four salts with nearly degenerate d orbitals Fe's Mössbauer splittings were mostly 1.6 to 3 times too large."}, "notes": ["The gradients are for atoms at rest. Vzz is the tensor's principal value of largest size. A coupling is the size of eQVzz/h, for the isotope's tabulated quadrupole moment Q (Stone, IAEA, INDC(NDS)-0833, 2021). A site's number counts its element's sites in the structure's order.", "Spin–orbit coupling is left out, which can move the gradients at and beside Ta. In our tests it moved some heavy elements' by next to nothing, and Bi's in Bi₂Se₃ by over half.", "The gradients are those of the magnetic state, whose order, uneven filling of the orbitals or slight distortion can give a site a gradient or an asymmetry that the structure's symmetry forbids. Where it makes a site's atoms differ, the largest is given. An NQR line leaves out the hyperfine field of that order, which would split it.", "The remaining notes are on the crystal's structure and ground state.", "Without a U, the gap in r²SCAN+rVV10 of a compound with moments on an open d shell can be several times too narrow.", "r²SCAN+rVV10 can choose the wrong magnetic order, or give one to a crystal that really has none."], "caution": "The crystal's structure or ground state is in some doubt; see the notes after the results.", "values": {"sites": {"Ag": {"Vzz_1e21_V_per_m2": -23.6, "asymmetry": 0.09}, "Ta": {"Vzz_1e21_V_per_m2": -14.2, "asymmetry": 0.38, "Vzz_axis": "towards a neighbouring F", "isotope": "181Ta", "quadrupole_coupling_size_MHz": 1087, "highest_NQR_line_MHz": 230}, "F1": {"Vzz_1e21_V_per_m2": 3.88, "asymmetry": 0.11}, "F2": {"Vzz_1e21_V_per_m2": 11.4, "asymmetry": 0.28}, "F3": {"Vzz_1e21_V_per_m2": 3.89, "asymmetry": 0.09}, "F4": {"Vzz_1e21_V_per_m2": 10.7, "asymmetry": 0.28}, "F5": {"Vzz_1e21_V_per_m2": 3.28, "asymmetry": 0.3}, "F6": {"Vzz_1e21_V_per_m2": 5.54, "asymmetry": 0.16}}}, "structure": {"cell": {"a": 4.975, "b": 5.417, "c": 8.782, "alpha": 76.56, "beta": 88.6, "gamma": 65.63}, "sites": [["Ag", "1a", 0, 0, 0], ["Ta", "2i", 0.2335, 0.5262, 0.7218], ["F", "2i", 0.1669, 0.2461, 0.2743], ["F", "2i", 0.1994, 0.2797, 0.9252], ["F", "2i", 0.1799, 0.2804, 0.6237], ["F", "2i", 0.2893, 0.7417, 0.8662], ["F", "2i", 0.2972, 0.7503, 0.545], ["F", "2i", 0.3525, 0.6907, 0.2242]], "relaxed_in": "r²SCAN+rVV10", "starting_structure": "a measured one from the Crystallography Open Database"}, "ground_state": {"method": "r²SCAN+rVV10", "program": "dft", "energy_above_hull_meV_per_atom": 0, "magnetic_order": "ferromagnetic", "kind_of_order_is_decided_in_this_method": false}, "notes_on_the_results": {"notes": ["By Löwdin's projections, Ta's d orbitals hold 2.52 electrons, and dxy + dx²−y² − (dxz + dyz)/2 − dz² is −0.03, with z along the axis of Vzz. These counts move charge from anions to cations, so they compare only between sites with like neighbours, and to about 0.03 electron. A positive imbalance makes Vzz more positive, but uneven p orbitals, which aren't counted, often outweigh it.", "The remaining notes are on the crystal's structure and ground state.", "Its volume ends 6% smaller than in the measured structure from which it began. The calculation leaves out thermal and zero-point expansion.", "The magnetic order is undecided, since the lowest states are too close to rank with confidence."]}, "run_times": {"this_property": ["r²SCAN+rVV10 single point with electric field gradients (15 atoms, 216 k-points, spin-polarised): 77 s on 16 vCPUs (AMD EPYC).", "r²SCAN+rVV10 single point (15 atoms, 216 k-points, spin-polarised): 79 s on 16 vCPUs (AMD EPYC).", "Together these used 42 vCPU-minutes."]}}